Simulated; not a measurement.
{"formula": "Cs2Mn3InF12", "space_group": "R-3m", "property": "magnetic ground state among collinear orders", "method": {"name": "r²SCAN+U (U = 1.7 eV on Mn)", "program": "dft", "known_error": "On oxides and halides with a U in our tests, it told rightly whether a magnet has a net moment or is an antiferromagnet in 158 of 184, missed measured ordered moments by 0.3 μB on average, and gave an order to 10 of 11 that really have none. Its competing phases and elements may have used any of our builds. Put on one zero, their energies agreed within 0.13 meV per atom in nine of ten, but about one magnetic run in fifty ended in another state."}, "notes": ["The moments are spins alone, and a site's is that within a sphere whose radius is about 0.4 of its atom's shortest bond."], "caution": "Some of these results are doubtful; see the notes after them.", "values": {"magnetic_order": "antiferromagnetic", "kind_of_order_is_decided_in_this_method": false, "net_moment_μB_per_formula_unit": 0.0, "site_moments_μB": {"Mn": [3.95, -3.95]}, "list_of_orders": [{"order": "the ground state's order (spins opposed in none of the Mn–Mn pairs at 3.75 Å and all at 6.75 Å)", "energy_meV_per_magnetic_atom": -0.6}, {"order": "parallel spins", "energy_meV_per_magnetic_atom": 0}, {"order": "spins opposed in 1/3 of the Mn–Mn pairs at 3.75 Å and 1/3 at 6.75 Å", "energy_meV_per_magnetic_atom": 30}, {"order": "spins opposed in 1/3 of the Mn–Mn pairs at 3.75 Å and 1/6 at 6.75 Å", "energy_meV_per_magnetic_atom": 31}]}, "structure": {"cell": {"a": 7.505, "c": 19.185}, "sites": [["Cs", "6c", 0, 0, 0.3819], ["Mn", "9d", 0.5, 0, 0.5], ["In", "3a", 0, 0, 0], ["F", "18h", 0.1278, 0.8722, 0.1842], ["F", "18h", 0.135, 0.865, 0.9419]], "relaxed_in": "r²SCAN+U (U = 1.7 eV on Mn)", "starting_structure": "a guess, made by putting other elements into another crystal's structure, and relaxing or resizing it with learned potentials"}, "ground_state": {"method": "r²SCAN+U", "program": "dft", "energy_above_hull_meV_per_atom": 0}, "notes_on_the_results": {"notes": ["By their coarse meshes of k-points, the list's energies can be several meV off.", "The magnetic order is undecided, since the lowest states are too close to rank with confidence. One of them has a net moment of 14.0 μB per formula unit, and the values are for another. Spins are parallel out to 6.50 Å, and opposed in all of the Mn–Mn pairs at 6.75 Å and in none at 7.50 Å. The spins form alternating (001) layers, 6.4 Å apart. The pairs that F bridges at over 140° are Mn–F–Mn at 3.75 Å (141°), all parallel.", "This is the lowest state found from eight collinear starts. The list's distances and energies, per Mn, are from rougher runs with fewer k-points, on the structure relaxed from parallel spins. With the full k-points, and relaxed only where that promised a gain, this state lies 0.6 meV per Mn below parallel spins. Relaxing this order promised next to no gain, so its structure is the one to which the parallel start relaxed. The list leaves out further states, from +77 up.", "The electrons with a U may settle in several states, and this is the lowest that a search found in this cell.", "The crystal comes out as a metal with its U, which suits insulators: a U favours moments, and an order of charges or orbitals that would open a gap can be missed."]}}